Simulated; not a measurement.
{"formula": "FePd3Pt12", "space_group": "P4/mmm", "property": "magnetic ground state among collinear orders", "method": {"name": "r²SCAN", "program": "dft", "known_error": "On metals of V to Ni other than oxides and halides in our tests, it told rightly whether a magnet has a net moment or is an antiferromagnet in 82 of 96, made strong magnets' net moments 14% too large on average, and gave moments to 13 of 22 that have no magnetic order. Its competing phases and elements may have used any of our builds. Put on one zero, their energies agreed within 0.13 meV per atom in nine of ten, but about one magnetic run in fifty ended in another state."}, "notes": ["The moments are spins alone, and a site's is that within a sphere whose radius is about 0.4 of its atom's shortest bond.", "A label such as Pd1 counts that element's sites, in the structure's order.", "The values with spin–orbit coupling rest on a further run, with no atom moved and the spins started along c. All the others leave it out.", "Moments that are too large can reverse the polarisation's sign, as they do in iron.", "r²SCAN puts the magnetic metals Cr, Fe and Co too low in energy beside many of their compounds, so one that has been made can seem unstable, most of all where that element is among its competing phases.", "In our tests r²SCAN made most magnetic metals' net moments too large, a few by over half. A weak moment can be several times too large, and even a large one may not be real."], "caution": "Some of these results are doubtful; see the notes after them.", "values": {"magnetic_order": "ferromagnetic", "kind_of_order_is_decided_in_this_method": true, "net_moment_μB_per_formula_unit": 7.38, "magnetisation_T": 0.36, "site_moments_μB": {"Fe": 3.56, "Pd1": 0.34, "Pd2": 0.22, "Pt1": 0.36, "Pt2": 0.2, "Pt3": 0.25, "Pt4": 0.33, "Pt5": 0.22}, "spin_polarisation_at_fermi_level_percent": -25, "with_spin_orbit": {"sizes_of_spin_moments_μB": {"Fe": 3.54, "Pd": 0.11, "Pt": {"from": 0.03, "to": 0.29}}, "net_spin_moment_μB_per_formula_unit": 5.66}, "without_it_on_the_same_k_points": {"sizes_of_spin_moments_μB": {"Fe": 3.56, "Pd": 0.23, "Pt": {"from": 0.1, "to": 0.33}}, "net_spin_moment_μB_per_formula_unit": 6.79}, "list_of_orders": [{"order": "parallel spins", "energy_meV_per_magnetic_atom": 0}, {"order": "spins opposed in none of the Fe–Fe pairs at 3.92 Å and all at 15.70 Å", "energy_meV_per_magnetic_atom": 2.6}, {"order": "spins opposed in 1/4 of the Fe–Fe pairs at 3.92 Å and none at 15.70 Å", "energy_meV_per_magnetic_atom": 70}, {"order": "spins opposed in half of the Fe–Fe pairs at 3.92 Å and none at 15.70 Å", "energy_meV_per_magnetic_atom": 101}, {"order": "spins opposed in all of the Fe–Fe pairs at 3.92 Å and all at 15.70 Å", "energy_meV_per_magnetic_atom": 142}]}, "structure": {"cell": {"a": 3.918, "c": 15.684}, "sites": [["Fe", "1a", 0, 0, 0], ["Pd", "1b", 0, 0, 0.5], ["Pd", "2g", 0, 0, 0.2483], ["Pt", "1c", 0.5, 0.5, 0], ["Pt", "1d", 0.5, 0.5, 0.5], ["Pt", "2h", 0.5, 0.5, 0.2475], ["Pt", "4i", 0, 0.5, 0.1201], ["Pt", "4i", 0, 0.5, 0.3745]], "relaxed_in": "r²SCAN", "starting_structure": "a calculated one from the Alexandria database"}, "ground_state": {"method": "r²SCAN", "program": "dft", "energy_above_hull_meV_per_atom": 3}, "notes_on_the_results": {"notes": ["By their coarse meshes of k-points, the list's energies can be several meV off.", "The polarisation is averaged over about 0.1 eV, and is negative since it favours the minority spin.", "This is the lowest state found from nine collinear starts. The list's distances and energies, per Fe, are from rougher runs with fewer k-points, on the structure relaxed from parallel spins. With the two compared states relaxed and with the full k-points, the best other state lies 16.3 meV per Fe higher. The list leaves out further states, from +105 up."]}}